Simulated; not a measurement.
{"formula": "RbScCr2O8", "space_group": "P-3m1", "property": "band gap", "method": {"name": "HSE06, without phonons or spin–orbit coupling, but for the values that name the coupling", "program": "dft", "known_error": "We have no test on chromates, and in our tests on 35 oxides of other early transition metals with wide gaps, HSE06 lay 1.0 eV above the measured edge of absorption on average."}, "notes": ["The chromate ion also absorbs light below this gap, by an excitation within the ion, so the gap is no edge of absorption."], "structure": {"cell": {"a": 5.569, "c": 7.638}, "sites": [["Rb", "1a", 0, 0, 0], ["Sc", "1b", 0, 0, 0.5], ["Cr", "2d", "1/3", "2/3", 0.2643], ["O", "2d", "1/3", "2/3", 0.0555], ["O", "6i", 0.1713, 0.8287, 0.3342]], "relaxed_in": "r²SCAN", "starting_structure": "a calculated one from the Materials Cloud three-dimensional crystals database, as copied in the data set Massive Atomic Diversity"}, "values": {"band_gap_eV": 3.7, "gap_type": "direct", "valence_top_at": "Γ", "conduction_bottom_at": "Γ", "least_direct_gap_eV": 3.7, "band_gap_with_spin_orbit_eV": 3.69}, "ground_state": {"method": "r²SCAN", "program": "dft", "energy_above_hull_meV_per_atom": 0, "band_gap_eV": 2.64, "magnetic_order": "none"}, "notes_on_the_results": {"notes": ["The gap with spin–orbit coupling is HSE06's, less the 0.01 eV that the coupling takes from the gap in r²SCAN on this structure."]}, "run_times": {"this_property": ["HSE06 single point with band energies (12 atoms, 48 k-points, bands at 4 k-points): 21 s on 16 vCPUs (AMD EPYC).", "r²SCAN+SOC single point with band energies (12 atoms, 48 k-points, with a search for the band edges over many further k-points): 8 s on 16 vCPUs (AMD EPYC).", "Together these used 7.7 vCPU-minutes.", "Of these, the runs added for a study of the band edges with spin–orbit coupling (methods run: r²SCAN+SOC) used 2.1 vCPU-minutes.", "A calculation may also rest on runs that weren't added for it."]}}